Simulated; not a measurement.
{"formula": "Ba2CaTe3", "space_group": "P-3m1", "property": "point defect", "of": {"defect": "N on Te's site", "site": ["Te", "2d", "1/3", "2/3", 0.8551]}, "method": {"name": "HSE06 supercell at one k-point, with the atoms held where r²SCAN+rVV10 left them after a search in PBEsol, and corrected for its size", "program": "VASP 6.6.1, with our DFT code for the band gap and the permittivities, and pydefect 0.10.1 for the correction"}, "notes": ["Charges from +3 to −1 were calculated, in a supercell of 48 atoms whose images lie 9.6 Å apart. There, at one mean-value k-point, away from Γ, VASP relaxed 22 defect structures with PBEsol, and then, with r²SCAN+rVV10, the best at each charge that the defect held. A relaxation stops, often at its first step in the second functional, once it is predicted to gain under 4 meV more in the first or 8 meV in the second, and that gain is counted. One that runs out of steps may have up to 50 meV left. The size correction (after Kumagai and Oba) uses a static permittivity of 11.4 to 11.5 by axis. Of two sites it is on the one that is lowest at a charge of −1, by 0.37 eV in PBEsol. Its other charges were started only there, and on another site its levels may differ.", "The remaining notes are on the crystal's structure and ground state.", "The gap in r²SCAN+rVV10 is typically 20 to 30% too narrow, by our tests.", "With spin–orbit coupling a gap in r²SCAN+rVV10 is usually too narrow, so it needn't be nearer the real one than the gap without."], "caution": "Some of these results are doubtful; see the notes after them.", "structure": {"cell": {"a": 4.797, "c": 11.804}, "sites": [["Ba", "2d", "1/3", "2/3", 0.3227], ["Ca", "1a", 0, 0, 0], ["Te", "1b", 0, 0, 0.5], ["Te", "2d", "1/3", "2/3", 0.8551]], "relaxed_in": "r²SCAN+rVV10", "starting_structure": "a calculated one from the Open Quantum Materials Database"}, "values": {"host_band_gap_eV": 2.18, "stable_charges": [2, 1, 0, -1], "transition_levels": [{"charges": "+2/+1", "above_valence_band_eV": 0.67, "below_conduction_band_eV": 1.51}, {"charges": "+1/0", "above_valence_band_eV": 0.78, "below_conduction_band_eV": 1.4}, {"charges": "0/-1", "above_valence_band_eV": 1.13, "below_conduction_band_eV": 1.05}]}, "ground_state": {"method": "r²SCAN+rVV10", "program": "our DFT code", "energy_above_hull_meV_per_atom": 24, "magnetic_order": "none"}, "notes_on_the_results": {"notes": ["VASP then ran HSE06 on four of the defect's structures and on the perfect cell, with the atoms held. Those are the states that were stable in r²SCAN or might become so, and the hybrid hasn't tested any other charge. The valence-band top is the perfect cell's highest level, moved by r²SCAN's step from its k-point to the true top, and the gap of 2.2 eV is HSE06's by our DFT code. These values leave out spin–orbit coupling, which narrows the ground state's gap by 0.24 eV.", "As the Fermi level rises through the gap, the defect's charge goes from +2 to +1, then 0, then −1. (+2/+1) lies 0.67 eV above the valence-band top and 1.51 eV below the conduction-band bottom. (+1/0) lies 0.78 eV above the valence-band top and 1.40 eV below the conduction-band bottom. (0/−1) lies 1.13 eV above the valence-band top and 1.05 eV below the conduction-band bottom.", "Counting from the valence-band top, the study from r²SCAN+rVV10's energies, in the same gap, has (+2/+1) at 0.57 eV; (+1/0) at 0.59 eV; (0/−1) at 1.03 eV.", "At a charge of −1, it has 2 Ca at 2.30 Å and 2 Ba at 2.67 to 2.75 Å, where Te had 3 Ca at 3.26 Å and 3 Ba at 3.47 Å (of which 1 Ba is now 4.13 Å away and 1 Ca is now 4.18 Å away), and lies 0.8 Å off the site, and one Ca atom has moved 1.1 Å towards the defect's site. At a charge of 0, with one unpaired electron and 89% of the atoms' spin on one N, it has 2 Ca at 2.46 Å and 1 Ba at 2.60 Å, where Te had 3 Ca at 3.26 Å and 3 Ba at 3.47 Å (of which 2 Ba are now 3.76 Å away and 1 Ca is now 4.29 Å away), and lies 0.8 Å off the site. At a charge of +1, it has 1 Te at 2.12 Å, 2 Ca at 2.39 Å and 1 Ba at 2.93 Å, where Te had 3 Ca at 3.26 Å and 3 Ba at 3.47 Å (of which 2 Ba are now 5.32 Å away and 1 Ca is now 4.68 Å away), and lies 2.1 Å off the site. At a charge of +2, with one unpaired electron and 87% of the atoms' spin on one N, it has 1 Te at 2.05 Å and 2 Ca at 2.47 Å, where Te had 3 Ca at 3.26 Å and 3 Ba at 3.47 Å (of which 3 Ba are now 3.98 to 5.47 Å away and 1 Ca is now 4.53 Å away), and lies 2.2 Å off the site.", "At a charge of +1 and +2 it has moved so far that it is really an interstitial beside a vacancy. Only the nearest neighbours are listed, so longer bonds may be left out.", "The charge +1 is stable by only 0.05 eV, which is within this method's error, so it may not be stable at all."], "on_the_method": {"known_error": "Only two deep acceptors' levels were checked, which were 0.06 and 0.13 eV deeper than measured."}}, "run_times": {"this_property": ["Our DFT code, r²SCAN single point, 2 runs (6 atoms): 6 s (50 k-points) and 13 s (243 k-points) on 4 vCPUs (AMD EPYC).", "Our DFT code, r²SCAN single point with band energies, 2 runs (6 atoms, 50 k-points): 10 s (bands at 20 k-points) and 15 s (bands at 52 k-points) on 4 vCPUs (AMD EPYC).", "Our DFT code, HSE06 single point with band energies (6 atoms, 50 k-points, bands at 1 k-point): 29 s on 16 vCPUs (AMD EPYC).", "Our DFT code, r²SCAN single point with band energies (6 atoms, 72 k-points, bands at 4 k-points): 6 s on 4 vCPUs (AMD EPYC).", "Our DFT code, r²SCAN DFPT Γ-point phonons, permittivity and Born charges with their ground state (6 atoms, 72 k-points, further k-points of its own for the field's response): 21 s on 16 vCPUs (AMD EPYC).", "pydefect, finite-size charge corrections, 25 runs: 2 to 3 s each on 4 vCPUs, summing to 60 s.", "Its runs, timed or not, include those on the perfect crystal, and the semilocal search for the defect's structures."]}}